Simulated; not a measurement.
{"formula": "Cs2Ac2PaS6", "space_group": "C2/m", "property": "Bader charges", "method": {"name": "r²SCAN+rVV10, with Bader's analysis of the density", "program": "our DFT code", "known_error": "In our tests on over 100 crystals, our DFT code's and VASP's mean charges of an element differed by 0.01 e in the median, and by about 0.3 e at most, in perchlorates, where our DFT code's match a calculation with all the electrons."}, "notes": ["A Bader charge is not an oxidation state: in a salt it's usually smaller, and in an alloy it also counts how the atoms share the space.", "Our own script averages the atoms' charges, and gives any maximum of the density on a bond between two like atoms of a non-metal or metalloid to those atoms.", "The values leave out spin–orbit coupling.", "The remaining notes are on the crystal's structure and ground state.", "Few compounds of Pa have been made, so a missing competing phase is likelier than usual.", "A partly filled 5f shell has several states in r²SCAN, and a calculation can end in one that is up to 0.1 eV per atom above the lowest, with another gap and another ranking of the magnetic orders.", "r²SCAN puts the filled 5f levels of protactinium too high and the empty ones too low, so the real gap may be much wider than r²SCAN's.", "With spin–orbit coupling a gap in r²SCAN+rVV10 is usually too narrow, so it needn't be nearer the real one than the gap without.", "r²SCAN+rVV10 can choose the wrong magnetic order, or give one to a crystal that really has none."], "caution": "The crystal's structure or ground state is in some doubt; see the notes after the results.", "structure": {"cell": {"a": 7.528, "b": 12.892, "c": 8.509, "beta": 107.23}, "sites": [["Cs", "4g", 0, 0.1706, 0], ["Ac", "4h", 0, 0.3347, 0.5], ["Pa", "2c", 0, 0, 0.5], ["S", "4i", 0.2434, 0, 0.3146], ["S", "8j", 0.2165, 0.1566, 0.6842]], "relaxed_in": "r²SCAN+rVV10", "starting_structure": "a calculated one from the Alexandria database"}, "values": {"mean_charges_e": {"Cs": 0.82, "Ac": 2.07, "Pa": 2.25, "S": -1.34}, "mean_basin_volumes_Å3": {"Cs": 39.4, "Ac": 25.4, "Pa": 20.6, "S": 36.3}}, "ground_state": {"method": "r²SCAN+rVV10", "program": "our DFT code", "energy_above_hull_meV_per_atom": 53, "magnetic_order": "ferromagnetic", "kind_of_order_is_decided_in_this_method": false}, "notes_on_the_results": {"notes": ["The basins leave out 7% of the cell, where the density is under 0.001 electrons per bohr³.", "The remaining notes are on the crystal's structure and ground state.", "The ground state's moments on protactinium are the spins alone, without the orbital moments that spin–orbit coupling brings. The real moments on protactinium, and their order, may be quite different, or they may vanish.", "The magnetic order is undecided, since the lowest states are too close to rank with confidence. The spins lie 7.5 Å or more apart and hardly couple, so they would be paramagnetic at all but the lowest temperatures."]}, "run_times": {"this_property": ["Our DFT code, r²SCAN+rVV10 single point with Bader charges (11 atoms, 100 k-points, spin-polarised): 57 s on 16 vCPUs (Intel Xeon)."]}}